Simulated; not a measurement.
{"formula": "Ba2Sr3Nb10O30", "space_group": "P1", "property": "spin–orbit splittings at the band edges", "method": {"name": "r²SCAN with spin–orbit coupling", "program": "dft", "known_error": "In our tests on 11 semiconductors with no atom heavier than tellurium, r²SCAN's split-off energies were typically 5% under the measured ones (in Carrier and Wei, arXiv:cond-mat/0403409), while its gaps are usually too narrow, and its spin splittings have had only one test against measurement (Sakano et al., arXiv:1205.3005)."}, "notes": ["The bands, and so the gap, were made self-consistent with spin–orbit coupling, with no atom moved.", "Coordinates of k are in the reciprocal axes of the conventional cell.", "The remaining notes are on the crystal's structure and ground state.", "The gap in r²SCAN is typically 20 to 30% too narrow, by our tests."], "caution": "The crystal's structure or ground state is in some doubt; see the notes after the results.", "structure": {"cell": {"a": 3.946, "b": 12.626, "c": 12.614, "alpha": 89.54, "beta": 90.14, "gamma": 90.08}, "sites": [["Ba", "1a", -0.013, -0.0042, 0.0012], ["Ba", "1a", -0.012, 0.8129, 0.4741], ["Sr", "1a", -0.0145, 0.1608, 0.6665], ["Sr", "1a", -0.0124, 0.6671, 0.1643], ["Sr", "1a", -0.0128, 0.4484, 0.8025], ["Nb", "1a", 0.4835, 0.8805, 0.2363], ["Nb", "1a", 0.4819, 0.2328, 0.8792], ["Nb", "1a", 0.4925, 0.9448, 0.7377], ["Nb", "1a", 0.492, 0.7389, 0.9485], ["Nb", "1a", 0.5004, 0.0845, 0.4526], ["Nb", "1a", 0.5045, 0.4553, 0.0777], ["Nb", "1a", 0.4988, 0.5832, 0.3701], ["Nb", "1a", 0.4918, 0.3707, 0.5813], ["Nb", "1a", 0.5123, 0.654, 0.6632], ["Nb", "1a", 0.5217, 0.1787, 0.1753], ["O", "1a", 0.4775, 0.5042, 0.6795], ["O", "1a", 0.473, 0.6613, 0.8253], ["O", "1a", 0.4737, 0.3058, 0.7385], ["O", "1a", 0.4731, 0.6121, 0.0371], ["O", "1a", 0.4726, 0.0312, 0.61], ["O", "1a", 0.4737, 0.7369, 0.3124], ["O", "1a", 0.473, 0.8114, 0.1046], ["O", "1a", 0.4751, 0.1015, 0.8106], ["O", "1a", 0.4733, 0.1646, 0.3269], ["O", "1a", 0.4743, 0.3283, 0.159], ["O", "1a", 0.4766, 0.6675, 0.514], ["O", "1a", 0.4765, 0.8195, 0.6617], ["O", "1a", 0.4752, 0.1615, 0.014], ["O", "1a", 0.4744, 0.2298, 0.5367], ["O", "1a", 0.4765, 0.5345, 0.2314], ["O", "1a", 0.4761, 0.0144, 0.1661], ["O", "1a", 0.475, 0.4541, 0.4569], ["O", "1a", 0.473, 0.8868, 0.8873], ["O", "1a", 0.478, 0.396, 0.9396], ["O", "1a", 0.4764, 0.9469, 0.3921], ["O", "1a", 0.9747, 0.0839, 0.4742], ["O", "1a", 0.9758, 0.3697, 0.6058], ["O", "1a", 0.976, 0.4743, 0.081], ["O", "1a", 0.9766, 0.6014, 0.3721], ["O", "1a", 0.9737, 0.7537, 0.9691], ["O", "1a", 0.976, 0.8721, 0.2503], ["O", "1a", 0.9747, 0.9648, 0.7509], ["O", "1a", 0.9766, 0.2498, 0.8746], ["O", "1a", 0.9813, 0.6614, 0.6694], ["O", "1a", 0.9796, 0.1649, 0.164]], "relaxed_in": "r²SCAN", "starting_structure": "a calculated one from the Materials Project"}, "values": {"r²SCAN_gap_without_the_coupling_eV": 2.67, "r²SCAN_gap_with_the_coupling_eV": 2.66, "valence_top_at": "zone-boundary point k = (0.5, 0, 0)", "conduction_bottom_at": "near k = (0, 0.25, 0.25)", "valence_spin_splitting_meV": 0, "valence_spin_splitting_coefficient_α_eV_Å": "under 0.05", "conduction_spin_splitting_meV": 3}, "measured": ["Measured on Ba0.4Sr0.6Nb2O6 (tetragonal tungsten bronze, P4bm): band gap 3.35 eV (ceramic, UV-visible absorption).", "Measured on Sr0.6Ba0.4Nb2O6 (alloy, tetragonal tungsten bronze, P4bm): optical gap 3.85 eV (single crystal, spectroscopic ellipsometry)."], "ground_state": {"method": "r²SCAN", "program": "dft", "energy_above_hull_meV_per_atom": 32, "magnetic_order": "none"}, "notes_on_the_results": {"notes": ["Without the coupling, neither edge is a threefold level that lies clear of the other bands, so no split-off energy is given.", "Spins at the valence edge: the band's two branches lie within 1 meV of each other. Near the zone-boundary point k = (0.5, 0, 0) they have no splitting that is linear in k, or one with a coefficient under 0.05 eV Å.", "Spins at the conduction edge: the band's two branches lie 2.8 meV apart. The edge lies 0.175 Å⁻¹ from Γ, where time reversal makes them meet, and 35 meV lower than the band there. That is more than the splitting, so the edge has been moved by something else, and no linear coefficient describes it. Close to Γ the band's branches part by 2αk, with α of 0.07 eV Å roughly along [1 3 −1], under 0.05 roughly along [3 0 −1], and next to nothing at right angles to both, which doesn't count as the edge's.", "The remaining notes are on the crystal's structure and ground state.", "The crystal's relaxation moved far from the starting structure."]}, "run_times": {"this_property": ["r²SCAN+SOC single point with band energies (45 atoms, 16 k-points, with a search for the band edges over many further k-points): 9.0 min on 16 vCPUs (Intel Xeon)."]}}